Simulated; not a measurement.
{"formula": "Sn0.738Ge0.262O2", "space_group": "P4_2/mnm", "property": "random alloy", "of": {"alloy": "Sn1-xGexO2", "x": 0.262}, "method": {"name": "r²SCAN on a special quasirandom cell of 126 atoms, at 0 K and without the entropy of mixing; the gap is HSE06's without spin–orbit coupling, self-consistent on one k-point, plus what a dense mesh adds in the end members, and with degenerate band edges averaged", "program": "The DFT code, and icet 4.0 for the arrangement", "known_error": "In our tests on 31 oxides and halides of Zn, Cd, Ga, In, Ge, Sn or Sb, HSE06's gap was nearly always narrower than the measured one, by 0.55 eV on average; in 15 alloys, mostly of tetrahedral semiconductors, its bowing was 0.2 eV off on average."}, "notes": ["The distances are means over each shared site's 6 nearest atoms.", "The formation energy is relative to grey Sn, diamond Ge and O₂ molecules.", "Our list of phases has no other structure of this formula, so none was compared."], "values": {"band_gap_eV": 2.87, "band_gap_with_spin_orbit_eV": 2.88, "gap_type": "direct", "valence_top_at": "Γ", "conduction_bottom_at": "Γ", "bowing_at_this_x_eV": 1.06, "end_members_gaps_in_this_structure_eV": {"SnO2": 2.84, "GeO2": 3.74}, "mixing_energy_meV_per_atom": 32.1, "interaction_parameter_eV_per_shared_site": 0.498, "formation_energy_eV_per_atom": -1.824, "density_g_per_cm3": 6.77, "volume_Å3_per_atom": 11.33, "volume_above_vegards_law_percent": 0.2, "mean_nearest_neighbour_distances_Å": {"Sn–O": 2.05, "Ge–O": 1.93}}, "structure": {"cell": {"a": 4.671, "c": 3.116}, "sites": [[{"Sn": 0.738, "Ge": 0.262}, "2a", 0, 0, 0], ["O", "4f", 0.3059, 0.3059, 0]], "relaxed_in": "r²SCAN", "starting_structure": "one between the relaxed SnO2 and GeO2, both begun in the structure of SnO2, which is a measured one from the Crystallography Open Database"}, "ground_state": {"method": "r²SCAN", "program": "dft", "energy_above_hull_meV_per_atom": 32}, "notes_on_the_results": {"notes": ["The structure is the supercell's average, in SnO2's symmetry, and the atoms lie up to 0.22 Å from its sites. A learned potential took the relaxation's first steps, and DFT finished it."]}, "run_times": {"this_property": ["r²SCAN single point, 7 runs (6 atoms): from 2 s (72 k-points) to 7 s (160 k-points, spin-polarised) on 4 vCPUs, summing to 30 s.", "r²SCAN relaxation, 2 runs (6 atoms, 4 steps): 6 s (175 k-points) and 8 s (160 k-points) on 4 vCPUs.", "r²SCAN relaxation (126 atoms, 2×2×2 k-mesh, 4 steps): 7.4 min on 16 vCPUs (AMD EPYC).", "r²SCAN single point with band energies, 6 runs (6 atoms): from 2 s (160 k-points, bands at 3 k-points) to 4 s (175 k-points, bands at 93 k-points) on 4 vCPUs, summing to 16 s.", "r²SCAN single point with band energies (126 atoms, 1 k-point, bands at 1 k-point): 78 s on 16 vCPUs (AMD EPYC).", "r²SCAN+SOC single point with band energies, 3 runs (6 atoms): from 9 s (21 k-points, bands at 1 k-point) to 10 s (72 k-points, bands at 9 k-points) on 4 vCPUs, summing to 28 s.", "The learned potential PET-MAD, first guess at the structure, which DFT may not use (6 atoms): 22 s on 4 vCPUs (Intel Xeon).", "The learned potential PET-MAD, relaxations of the shaken end members, with the choice of their supercell (126 atoms): 35 s on 4 vCPUs (Intel Xeon).", "HSE06 single point with band energies, 4 runs (6 atoms, bands at 1 k-point): from 12 s (200 k-points) to 17 s (175 k-points) on 16 vCPUs (AMD EPYC), summing to 57 s.", "icet and the learned potential PET-MAD, search for a special quasirandom structure, and its relaxation to start DFT from (126 atoms): 46 s on 4 vCPUs (Intel Xeon).", "HSE06 single point with unfolded bands (126 atoms, 1 k-point, bands at 1 k-point): 14 min on 16 vCPUs (Intel Xeon).", "Together these used 6.6 vCPU-hours.", "Of these, the runs added for a random alloy's supercell used 6.6 vCPU-hours.", "Its runs, timed or not, include those on its pure end members."]}}